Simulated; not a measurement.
{"formula": "RbBiZnS3", "space_group": "P2_1/m", "property": "relaxed structure and formation energy", "method": {"name": "r²SCAN+rVV10", "program": "dft"}, "notes": ["A learned potential took the relaxation's first steps, and DFT finished it. No distortion of lower symmetry was looked for, except any that an order of spins or orbitals brings, so the crystal may be unstable against one.", "The values with spin–orbit coupling rest on a further run, with no atom moved. All the others leave it out. In our tests on four compounds of Pb, formation energies lay 0.12 eV per atom below measured enthalpies on average without the coupling, and 0.03 below with it.", "The hull is built from a list of measured and predicted phases of these elements, in the same method. Most of those were relaxed by a learned potential and then loosely by DFT, which in a few left the potential's cell as it was.", "Without spin–orbit coupling, which lowers free atoms of Tl, Pb, Bi and Po, the cohesive energy is too high.", "A label such as S1 counts that element's sites, in the structure's order.", "Our list of phases has no other structure of this formula, so none was compared.", "Without spin–orbit coupling, the gap in r²SCAN+rVV10 of a compound of Pb, Bi or Po can be far wider than the real one, as it is in PbTe and Bi₂Te₃.", "With spin–orbit coupling a gap in r²SCAN+rVV10 is usually too narrow, so it needn't be nearer the real one than the gap without."], "structure": {"cell": {"a": 9.222, "b": 4.018, "c": 9.409, "beta": 105.1}, "sites": [["Rb", "2e", 0.1822, 0.25, 0.2271], ["Bi", "2e", 0.6572, 0.25, 0.1397], ["Zn", "2e", 0.0871, 0.25, 0.6056], ["S", "2e", 0.1316, 0.25, 0.8596], ["S", "2e", 0.5624, 0.25, 0.8531], ["S", "2e", 0.8244, 0.25, 0.4817]], "relaxed_in": "r²SCAN+rVV10", "before_relaxation": {"source": "a calculated one from the Alexandria database", "space_group": "P2_1/m", "cell": {"a": 9.416, "b": 4.071, "c": 9.627, "beta": 105.79}, "sites": [["Rb", "2e", 0.1848, 0.25, 0.226], ["Bi", "2e", 0.6559, 0.25, 0.1407], ["Zn", "2e", 0.0876, 0.25, 0.6041], ["S", "2e", 0.1363, 0.25, 0.8561], ["S", "2e", 0.562, 0.25, 0.857], ["S", "2e", 0.8257, 0.25, 0.4823]]}}, "values": {"formation_energy_eV_per_atom": -0.91, "energy_above_hull_meV_per_atom": 37, "cohesive_energy_eV_per_atom": 3.29, "band_gap_eV": 2.29, "gap_is_direct": false, "least_direct_gap_eV": 2.56, "density_g_per_cm3": 4.5, "volume_Å3_per_atom": 28.05, "magnetic_order": "none", "formation_energy_with_spin_orbit_eV_per_atom": -0.855, "band_gap_with_spin_orbit_eV": 1.67, "least_direct_gap_with_spin_orbit_eV": 1.84, "dimensions_of_bonding": 3, "is_polar": false, "nearest_neighbours_Å": {"Zn–S": 2.32, "Bi–S": 2.61, "Rb–S": 3.33}, "neighbours": {"Rb": "7 S at 3.33 to 3.44 Å", "Bi": "6 S at 2.61 to 3.19 Å", "Zn": "4 S (1 at 2.32, 2 at 2.39 and 1 at 2.40 Å) [ZnS₄ tetrahedron, angles 103 to 114°]", "S1": "1 Zn at 2.32 Å, 2 Bi at 2.80 Å and 3 Rb (1 at 3.37 and 2 at 3.44 Å)", "S2": "3 Bi (1 at 2.61 and 2 at 2.87 Å) and 2 Rb at 3.33 Å", "S3": "3 Zn (2 at 2.39 and 1 at 2.40 Å), 1 Bi at 3.19 Å and 2 Rb at 3.41 Å"}, "shortest_distances_of_other_pairs_Å": {"Zn–Zn": 2.98, "Bi–Zn": 3.52, "Rb–Zn": 3.84, "Bi–Bi": 3.92}, "lowest_mixture_of_other_formulas": [{"formula": "RbBiS2", "space_group": "R-3m", "share_of_atoms": 0.667, "formation_energy_eV_per_atom": -0.934, "structure_is_from": "the Materials Project"}, {"formula": "ZnS", "space_group": "F-43m", "share_of_atoms": 0.333, "formation_energy_eV_per_atom": -0.973, "structure_is_from": "the Materials Project"}], "energy_above_that_mixture_meV_per_atom": 37}, "notes_on_the_results": {"notes": ["Through its 6 S, Bi shares edges with 4 Bi and 2 Zn, and a corner with 1 Zn. Through its 4 S, Zn shares edges with 2 Bi and 2 Zn, and corners with 1 Bi and 2 Zn (Zn–S–Zn 114°). That count leaves out Rb.", "The formation energy is relative to bcc Rb, rhombohedral Bi, hcp Zn and orthorhombic S₈.", "No moments survive from a start with parallel spins.", "The band gap is indirect, from a point near k = (0, 0.17, 0.5) to the zone-boundary point k = (0.5, 0, −0.5). The least direct gap lies at the zone-boundary point k = (0.5, 0, 0). Here k is in the reciprocal axes of the conventional cell."], "on_the_method": {"known_error": "On compounds with a large volume per atom in our tests, it missed measured formation enthalpies by 0.06 eV per atom and volumes by 1.7% on average. Its competing phases and elements may have used any of our builds. Put on one zero, their energies agreed within 0.13 meV per atom in nine of ten, but about one magnetic run in fifty ended in another state."}}, "run_times": {"relaxation_and_ground_state": ["The learned potential PET-MAD, first guess at the structure, which DFT may not use (12 atoms): 14 s on 4 vCPUs (AMD EPYC).", "r²SCAN+rVV10 single point, 2 runs (12 atoms, 24 k-points): 10 s and 27 s (spin-polarised) on 4 vCPUs (Intel Xeon).", "r²SCAN+rVV10 single point (12 atoms, 120 k-points): 13 s on 16 vCPUs (Intel Xeon).", "r²SCAN+rVV10 relaxation (12 atoms, 24 k-points, 8 steps): 10 s on 16 vCPUs (Intel Xeon).", "r²SCAN+rVV10 single point with band energies, 2 runs (12 atoms, 24 k-points): 8 s (bands at 61 k-points) and 24 s (bands at 85 k-points) on 16 vCPUs (Intel Xeon).", "r²SCAN+rVV10 single point with band energies (12 atoms, 24 k-points, bands at 8 k-points): 13 s on 4 vCPUs (Intel Xeon).", "r²SCAN+rVV10+SOC single point with band energies, 2 runs (12 atoms, 24 k-points): 13 s (bands at 14 k-points) and 19 s (with a search for the band edges over many further k-points) on 16 vCPUs (Intel Xeon).", "Together these used 27 vCPU-minutes."]}}